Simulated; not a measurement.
{"formula": "Y4GaSi3", "space_group": "Pmm2", "property": "magnetic moments under pressure", "method": {"name": "r²SCAN, from cells of slightly less and more volume with the shape and atoms relaxed, at 0 K", "program": "dft", "known_error": "In our tests of r²SCAN on three strongly magnetic metals, the net moment's fall with pressure was within 12% of the measured one in two of them, but three times too small in YFe₂, and in 29 crystals whose d ln m/d ln V was 1 or more, another meta-GGA found no magnetic order in half, and typically differed by a factor of two in the rest."}, "caution": "The crystal's structure or ground state is in some doubt; see the notes after the results.", "values": {"log_moment_slope_with_log_volume": -1.09, "hydrostatic_bulk_modulus_GPa": 87.4}, "structure": {"cell": {"a": 3.892, "b": 4.291, "c": 10.659}, "sites": [["Y", "1a", 0, 0, 0], ["Y", "1b", 0, 0.5, 0.4951], ["Y", "1c", 0.5, 0, 0.2781], ["Y", "1d", 0.5, 0.5, 0.7798], ["Ga", "1a", 0, 0, 0.7125], ["Si", "1b", 0, 0.5, 0.2139], ["Si", "1c", 0.5, 0, 0.5617], ["Si", "1d", 0.5, 0.5, 0.0648]], "relaxed_in": "r²SCAN", "starting_structure": "a calculated one from the Alexandria database"}, "ground_state": {"method": "r²SCAN", "program": "dft", "energy_above_hull_meV_per_atom": 4, "magnetic_order": "ferrimagnetic", "kind_of_order_is_decided_in_this_method": false}, "notes_on_the_results": {"notes": ["With 2% less and more volume (steps of 0.02 in ln V), and the shape and atoms relaxed, in the same magnetic order, the pressure changes by +1.82 and −1.68 GPa, which is a bulk modulus of 87.4 GPa. Each 1% of volume changes a by 0.33%, b by 0.34% and c by 0.33%.", "The integral of the spin density's size, which is 0.10 μB per atom, changes by +2.41% when squeezed and by −1.94% when stretched, so d ln m/d ln V is −1.09. The net moment changes by +0.004 and −0.002 μB per formula unit.", "The remaining notes are on the crystal's structure and ground state.", "The magnetic order is undecided, since the lowest states are too close to rank with confidence. DFT often gives a metal weak moments that the real one lacks, so this one's may not be real."]}, "run_times": {"this_property": ["r²SCAN relaxation in a fixed cell, 8 runs (8 atoms, 528 k-points, spin-polarised): from 32 s (2 steps) to 87 s (3 steps) on 16 vCPUs (AMD EPYC), summing to 6.8 min."]}}